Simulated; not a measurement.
{"formula": "Li3NpGe2Se6", "space_group": "C2/m", "property": "band gap", "method": {"name": "HSE06, without phonons or spin–orbit coupling", "program": "dft", "known_error": "In our tests HSE06 left no gap in two magnets that are measured to have one of about 1 eV or more."}, "notes": ["The calculation keeps the crystal's symmetry, so it could miss a gap that needs orbitals or charges to order, or atoms to pair.", "The remaining notes are on the crystal's structure and ground state.", "A partly filled 5f shell has several states in r²SCAN, and a calculation can end in one that is up to 0.1 eV per atom above the lowest, with another gap and another ranking of the magnetic orders.", "The ground state's moments on neptunium are the spins alone, without the orbital moments that spin–orbit coupling brings. The real moments on neptunium, and their order, may be quite different, or they may vanish.", "r²SCAN can give a metal moments that are too large, or that the real one lacks, and can choose the wrong order."], "structure": {"cell": {"a": 6.897, "b": 11.922, "c": 6.766, "beta": 109.86}, "sites": [["Li", "2a", 0, 0, 0], ["Li", "4g", 0, 0.3274, 0], ["Np", "2d", 0, 0.5, 0.5], ["Ge", "4h", 0, 0.1654, 0.5], ["Se", "4i", 0.2453, 0, 0.7477], ["Se", "8j", 0.2511, 0.3314, 0.7468]], "relaxed_in": "r²SCAN", "starting_structure": "a calculated one from the Alexandria database"}, "values": {"band_gap_eV": 0.0}, "ground_state": {"method": "r²SCAN", "program": "dft", "energy_above_hull_meV_per_atom": 91, "band_gap_eV": 0.0, "band_gap_with_spin_orbit_eV": 0.0, "magnetic_order": "antiferromagnetic"}, "notes_on_the_results": {"notes": ["The remaining notes are on the crystal's structure and ground state.", "The ground state's Fermi level lies about 0.4 eV below a gap of about 0.4 eV, with 2 holes between them for every 24 atoms. r²SCAN puts the filled 5f levels of neptunium too high and the empty ones too low, which can close a gap."]}, "run_times": {"this_property": ["HSE06 single point with band energies, 2 runs (24 atoms, 32 k-points, bands at 8 k-points, spin-polarised): 28 to 40 min each on 32 vCPUs (Intel Xeon).", "PBEsol+U single point, 3 runs (24 atoms, 9 k-points, spin-polarised): 23 s to 2.4 min each on 4 vCPUs (Intel Xeon), summing to 4.2 min.", "PBEsol+U search for the lowest filling of the orbitals (24 atoms, 9 k-points, spin-polarised, light settings): 7.8 min on 4 vCPUs (Intel Xeon).", "Together these used 37 vCPU-hours."]}}